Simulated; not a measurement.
{"formula": "LaYNi2Si2", "space_group": "P-3m1", "property": "electric field gradients and quadrupole couplings", "method": {"name": "r²SCAN", "program": "our DFT code", "known_error": "In our tests on 74 crystals, 83 quadrupole couplings of various elements lay typically 10% from the measured ones, and within 25% four times in five, though small ones can be far off."}, "notes": ["The gradients are for atoms at rest. Vzz is the tensor's principal value of largest size. A coupling is the size of eQVzz/h, for the isotope's tabulated quadrupole moment Q (Stone, IAEA, INDC(NDS)-0833, 2021).", "The gradient at Ni is less sure than the known error says. In our repeats of gradients over 0.3 × 10²¹ V/m² that passed our other checks, our DFT code's and VASP's sizes differed by over a quarter at 17 of 48 sites of Ni and 12 of 44 of Ir, against 4% of all others."], "caution": "Some of these results are doubtful; see the notes after them.", "structure": {"cell": {"a": 3.99, "c": 8.398}, "sites": [["La", "1a", 0, 0, 0], ["Y", "1b", 0, 0, 0.5], ["Ni", "2d", "1/3", "2/3", 0.264], ["Si", "2d", "1/3", "2/3", 0.7365]], "relaxed_in": "r²SCAN", "starting_structure": "a calculated one from the Alexandria database"}, "values": {"sites": {"La": {"Vzz_1e21_V_per_m2": -13.3, "asymmetry": 0.0, "Vzz_axis": "along c", "isotope": "139La", "quadrupole_coupling_size_MHz": 66.4, "highest_NQR_line_MHz": 14.2}, "Y": {"Vzz_1e21_V_per_m2": -3.35, "asymmetry": 0.0}, "Ni": {"Vzz_1e21_V_per_m2": 2.38, "asymmetry": 0.0, "isotope": "61Ni", "quadrupole_coupling_size_MHz": 9.31, "highest_NQR_line_MHz": 4.66}, "Si": {"Vzz_1e21_V_per_m2": 1.33, "asymmetry": 0.0}}}, "ground_state": {"method": "r²SCAN", "program": "our DFT code", "energy_above_hull_meV_per_atom": 27, "magnetic_order": "none"}, "notes_on_the_results": {"notes": ["At Y, Ni and Si, a coarser mesh of k-points may change the gradient by up to a quarter, or by 0.04 × 10²¹ V/m² where it is small."]}, "run_times": {"this_property": ["Our DFT code, r²SCAN single point with electric field gradients (6 atoms, 4,320 k-points): 16 s on 16 vCPUs (AMD EPYC).", "Our DFT code, r²SCAN single point with electric field gradients (6 atoms, 1,944 k-points): 23 s on 4 vCPUs (AMD EPYC).", "Together these used 5.8 vCPU-minutes."]}}